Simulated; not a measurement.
{"formula": "La2GaSbO7", "space_group": "Imma", "property": "relaxed structure and formation energy", "method": {"name": "r²SCAN", "program": "dft", "known_error": "On oxides and halides in our tests, it missed measured formation enthalpies by 0.07 eV per atom and volumes by 1% on average. Its competing phases and elements may have used any of our builds. Put on one zero, their energies agreed within 0.13 meV per atom in nine of ten, but about one magnetic run in fifty ended in another state."}, "notes": ["A learned potential took the relaxation's first steps, and DFT finished it. No distortion of lower symmetry was looked for, except any that an order of spins or orbitals brings, so the crystal may be unstable against one.", "The values with spin–orbit coupling rest on a further run, with no atom moved. All the others leave it out.", "The hull is built from a list of measured and predicted phases of these elements, in the same method. Most of those were relaxed by a learned potential and then loosely by DFT, which in a few left the potential's cell as it was.", "A label such as La1 counts that element's sites, in the structure's order.", "Our list of phases has no other structure of this formula, so none was compared.", "The gap in r²SCAN is typically 20 to 30% too narrow, by our tests."], "structure": {"cell": {"a": 7.402, "b": 7.509, "c": 10.539}, "sites": [["La", "4a", 0, 0, 0], ["La", "4c", 0.25, 0.25, 0.25], ["Ga", "4d", 0.25, 0.25, 0.75], ["Sb", "4b", 0, 0, 0.5], ["O", "4e", 0, 0.25, 0.1258], ["O", "4e", 0, 0.25, 0.4267], ["O", "4e", 0, 0.25, 0.8265], ["O", "16j", 0.1969, 0.045, 0.6244]], "relaxed_in": "r²SCAN", "before_relaxation": {"source": "a guess, made by putting other elements into another crystal's structure, and relaxing or resizing it with learned potentials", "space_group": "Imma", "cell": {"a": 7.391, "b": 7.507, "c": 10.537}, "sites": [["La", "4a", 0, 0, 0], ["La", "4c", 0.25, 0.25, 0.25], ["Ga", "4d", 0.25, 0.25, 0.75], ["Sb", "4b", 0, 0, 0.5], ["O", "4e", 0, 0.25, 0.126], ["O", "4e", 0, 0.25, 0.4261], ["O", "4e", 0, 0.25, 0.826], ["O", "16j", 0.1975, 0.0449, 0.6246]]}}, "values": {"formation_energy_eV_per_atom": -2.734, "energy_above_hull_meV_per_atom": 22, "cohesive_energy_eV_per_atom": 5.75, "band_gap_eV": 2.96, "gap_is_direct": false, "least_direct_gap_eV": 2.97, "density_g_per_cm3": 6.59, "volume_Å3_per_atom": 13.31, "magnetic_order": "none", "formation_energy_with_spin_orbit_eV_per_atom": -2.731, "band_gap_with_spin_orbit_eV": 2.96, "least_direct_gap_with_spin_orbit_eV": 2.96, "dimensions_of_bonding": 3, "is_polar": false, "nearest_neighbours_Å": {"Sb–O": 1.99, "Ga–O": 2.02, "La–O": 2.27}, "neighbours": {"La1 and La2": "8 O (2 at 2.27 to 2.30 and 6 at 2.61 to 2.63 Å, the nearest two 180° apart)", "Ga": "6 O (2 at 2.02 and 4 at 2.07 Å) [GaO₆ octahedron, angles 84 to 96°]", "Sb": "6 O (4 at 1.99 and 2 at 2.03 Å) [SbO₆ octahedron, angles 85 to 95°]", "O1": "4 La (2 at 2.27 and 2 at 2.30 Å)", "O2": "2 Sb at 2.03 Å (135° apart) and 2 La at 2.63 Å", "O3": "2 Ga at 2.02 Å (133° apart) and 2 La at 2.62 Å", "O4": "1 Sb at 1.99 Å, 1 Ga at 2.07 Å (Sb–O–Ga 133°) and 2 La at 2.61 and 2.62 Å"}, "shortest_distances_of_other_pairs_Å": {"La–La": 3.7, "La–Sb": 3.7, "Ga–Ga": 3.7, "La–Ga": 3.73, "Ga–Sb": 3.73, "Sb–Sb": 3.75}, "lowest_mixture_of_other_formulas": [{"formula": "La3SbO7", "space_group": "Cmcm", "share_of_atoms": 0.5, "formation_energy_eV_per_atom": -3.158, "structure_is_from": "the Materials Project"}, {"formula": "LaSbO4", "space_group": "P2_1/c", "share_of_atoms": 0.273, "formation_energy_eV_per_atom": -2.58, "structure_is_from": "the Materials Project"}, {"formula": "Ga2O3", "space_group": "C2/m", "share_of_atoms": 0.227, "formation_energy_eV_per_atom": -2.087, "structure_is_from": "the Materials Project"}], "energy_above_that_mixture_meV_per_atom": 22}, "notes_on_the_results": {"notes": ["Through its 8 O, La1 shares edges with 6 La, 4 Ga and 2 Sb. Through its 8 O, La2 shares edges with 6 La, 2 Ga and 4 Sb. Through its 6 O, Ga shares edges with 6 La, and corners with 2 Ga (Ga–O–Ga 133°) and 4 Sb. Through its 6 O, Sb shares edges with 6 La, and corners with 4 Ga and 2 Sb (Sb–O–Sb 135°).", "The formation energy is relative to double hcp La, α-Ga, rhombohedral Sb and O₂ molecules.", "The relaxed crystal is itself among the listed phases, one built by analogy with a form of Gd₂GaSbO₇.", "No moments survive from a start with parallel spins.", "The band gap is indirect, from a point near k = (0.58, 0, 0) to Γ. The least direct gap lies at Γ. Here k is in the reciprocal axes of the conventional cell."]}, "run_times": {"relaxation_and_ground_state": ["The learned potential PET-MAD, first guess at the structure, which DFT may not use (22 atoms): 18 s on 4 vCPUs (AMD EPYC).", "r²SCAN single point, 3 runs (22 atoms): from 8 s (3×3×3 k-mesh) to 23 s (5×5×5 k-mesh) on 4 vCPUs (AMD EPYC), summing to 52 s.", "r²SCAN relaxation (22 atoms, 3×3×3 k-mesh, 5 steps): 16 s on 4 vCPUs (AMD EPYC).", "r²SCAN single point with band energies (22 atoms, 3×3×3 k-mesh, bands at 55 k-points): 12 s on 16 vCPUs (AMD EPYC).", "r²SCAN single point with band energies (22 atoms, 3×3×3 k-mesh, bands at 11 k-points): 14 s on 4 vCPUs (AMD EPYC).", "r²SCAN+SOC single point with band energies (22 atoms, 3×3×3 k-mesh, bands at 10 k-points): 16 s on 16 vCPUs (AMD EPYC).", "Together these used 14 vCPU-minutes."]}}